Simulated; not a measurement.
{"property": "core-level binding energies and their shifts (XPS)", "surface": "Ru(0001), with a full layer of H in fcc hollows", "species": "BuNH2 (butylamine), adsorbed whole. Its N is bonded to 1 Ru of the surface.", "structure_from": "r²SCAN+rVV10 in our DFT code relaxed it, after a search with a learned potential. It's the lowest structure found in which the adsorbate stays whole, and its reactions, which may lead lower, weren't searched for. In that functional it lies at -0.77 eV from the clean slab and the free adsorbate.", "series": ["Core levels after adsorption of ammonia and the primary amines, RNH2, on Ru(0001), with a full layer of H in fcc hollows, changing the group R", "Core levels after adsorption of butyl compounds, BuX, on Ru(0001), with a full layer of H in fcc hollows, changing the head group X", "Core levels after adsorption of BuNH2 on Ru(0001), changing how the surface is ended"], "slab": "The slab was cut from the bulk crystal, with 4 atomic layers. The lowest 2 are held at the bulk's places. Here its cell has 64 Ru, 27 H, 4 C and N in all, on 1.01 nm², which makes 0.99 of the added species per nm².", "definition": "A binding energy is the energy that takes one electron out of that atom's core shell, with the other electrons relaxed and the nuclei held, as in the main line of an X-ray photoelectron spectrum (XPS). It counts from the Fermi level. For a shift from a gas, the clean face's work function is added. A shift is this line less the other, so that a positive one is a higher binding energy. Its initial-state part is the change in the depth of the shell's Kohn–Sham level without a hole, and its final-state part is the rest, which is negative where the hole is better screened. Satellites, multiplets and vibrations are left out.", "method": "Plane-wave PAW DFT in VASP 6.6.1, in r²SCAN, RPBE and PBEsol, all on that one structure, with a cutoff of 450 eV, real-space projectors, Gaussian smearing of 0.15 eV, a shifted 3×3 mesh, and the Coulomb kernel cut off across the vacuum. The PAW files are Ru, H, C and N_GW. Each energy is the difference of two self-consistent total energies, with and without the hole (ΔSCF). The hole is spherical and has no spin, and the rest of the core is frozen. The runs have no spin. The electron goes to the Fermi level. Our own classical correction, for a charge and its mirror image with the calculated dipole, takes out the repulsion of the hole's periodic images. Charges are Bader's, from critic2, and count the hole's own. They're only a rough guide to a shift, since a hole makes its atom's basin swell, and the border between two atoms of one element moves easily. So a species' gain of Bader electrons overstates what the hole draws from the slab, most of all where its atom is bonded to the surface. A bond here is a distance within about 0.4 Å of the sum of two covalent radii.", "scale": "The calculation gives only differences, so each functional is made to match one measured line of each element, which no shift depends on: N 1s at 405.52 eV in NH3 gas (as given by Jana and Herbert, 2023); C 1s at 290.84 eV in CH4 gas (as given by Wang and Chong, 2025); Ru 3d5/2 at 280 eV from the Fermi level in ruthenium (as given by the X-Ray Data Booklet).", "known_errors": "Our lab check was on faces of metals, clean and with atoms or small molecules. r²SCAN missed 19 measured shifts of the substrate's own top atoms by 0.07 eV on average, or 20% of their mean size (RPBE by 0.06 eV and PBEsol by 0.06 eV), and by 0.1 at most, and had the right sign in 15 of the 15 of 0.2 eV or more. It missed 34 binding energies by 0.20 eV on average, or 0.05% (RPBE by 0.26 eV and PBEsol by 0.27 eV), and by 0.7 at most. In a change of those from one species or surface to another it missed by 0.29 eV, or 23% of the changes' mean size. That met our own marks. It had no case like this one, with such a species on this sort of substrate, so these values' errors may be larger. On the molecules by which we chose the PAW files, r²SCAN's shifts differed on average from those of all-electron PySCF, whose whole core relaxes, by 0.04 eV for N (1%; 8 molecules; 0.02 eV in the final-state part alone), 0.05 eV for C (1%; 10 molecules; 0.03 eV in the final-state part alone) and 0.34 eV for Ru (5%; 3 molecules; 0.07 eV in the final-state part alone). In tests on Al, Cu or Ru, a line moved by 0.02 eV on average and 0.07 at most with the holes twice as far apart, at the same coverage (6 holes, in PBEsol); by 0.01 eV on average and 0.02 at most with a finer k-mesh (6 holes, in PBEsol); by 0.04 eV on average and 0.14 at most with a cutoff of 600 eV and exact projectors (6 holes, in r²SCAN). At the top of a tall species the holes' distance moved one by 0.11 eV. No thicker slab of a metal was tested. No shift of a surface species from a free molecule was checked against measurements, and such a one also has the error of the face's vacuum level. The lines are for this coverage, and include the field of the species in the other cells. In three PBEsol tests outside metals, a quarter of the coverage moved a line by 0.14 to 0.37 eV, or 14 to 27% of the species' change to the vacuum level. A line also depends on its structure: bonds 0.02 Å shorter moved one molecule's Hf 4f by 0.22 eV.", "substrate": {"about": "Its own lines are of a hole in a supercell of 96 atoms of the bulk crystal, at the slab's calculated lattice. The scales' crystals have lattices of their own, so even a pure metal's line can differ a little from the one that sets its scale.", "binding_energy_eV": {"Ru 3d5/2": {"r²SCAN": 279.99, "RPBE": 280.0, "PBEsol": 279.99}}, "clean_face's_work_function_eV": {"r²SCAN": 5.0, "RPBE": 4.84, "PBEsol": 5.03}, "work_function_with_the_species_in_r²SCAN_eV": 3.98}, "lines": [{"line": "N 1s", "atom": "N1", "which_is": "N in BuNH2, bonded to 2 H and C, and to Ru of the surface", "atoms_like_it_with_itself": 1, "bond_lengths_ang": {"H": [1.02, 1.02], "C": [1.48], "surface Ru": [2.41]}, "height_over_the_clean_face's_outermost_heavy_atom_ang": 2.5, "binding_energy_eV": {"r²SCAN": 399.32, "RPBE": 399.35, "PBEsol": 399.38}, "shifts": [{"from": "free BuNH2's N bonded to 2 H and C", "eV": {"r²SCAN": -0.42, "RPBE": -0.52, "PBEsol": -0.39}, "initial-state_part_in_r²SCAN_eV": 2.56, "final-state_part_in_r²SCAN_eV": -2.98}], "in_r²SCAN": {"bader_charge_without_and_with_the_hole_e": [-1.17, -1.24], "species'_gain_of_bader_electrons_with_the_hole": 0.37, "correction_for_the_hole's_images_already_included_eV": -0.06}}, {"line": "C 1s", "atom": "C2", "which_is": "C in BuNH2, bonded to 2 H, N and C", "atoms_like_it_with_itself": 1, "bond_lengths_ang": {"H": [1.09, 1.1], "N": [1.48], "C": [1.52]}, "height_over_the_clean_face's_outermost_heavy_atom_ang": 3.5, "doubt": "With a hole in every cell the work function is under 2 eV, so the species probably draws too many electrons. In one such test, putting the holes twice as far apart cut those by 30%, and the line by 0.11 eV.", "binding_energy_eV": {"r²SCAN": 285.85, "RPBE": 285.87, "PBEsol": 285.85}, "shifts": [{"from": "free BuNH2's C bonded to 2 H, N and C", "eV": {"r²SCAN": -0.41, "RPBE": -0.49, "PBEsol": -0.42}, "initial-state_part_in_r²SCAN_eV": 1.54, "final-state_part_in_r²SCAN_eV": -1.95}], "in_r²SCAN": {"bader_charge_without_and_with_the_hole_e": [0.35, -0.76], "species'_gain_of_bader_electrons_with_the_hole": 0.32, "correction_for_the_hole's_images_already_included_eV": -0.16}}, {"line": "C 1s", "atom": "C3", "which_is": "C in BuNH2, bonded to 2 H and 2 C", "atoms_like_it_with_itself": 2, "bond_lengths_ang": {"H": [1.09, 1.1], "C": [1.52, 1.52]}, "height_over_the_clean_face's_outermost_heavy_atom_ang": 3.6, "doubt": "With a hole in every cell the work function is under 2 eV, so the species probably draws too many electrons. In one such test, putting the holes twice as far apart cut those by 30%, and the line by 0.11 eV.", "binding_energy_eV": {"r²SCAN": 284.82, "RPBE": 284.88, "PBEsol": 284.84}, "shifts": [{"from": "free BuNH2's C bonded to 2 H and 2 C (the one at 290.38 eV in r²SCAN, 1.52 and 1.53 Å from its heavy neighbours)", "eV": {"r²SCAN": -0.56, "RPBE": -0.63, "PBEsol": -0.59}, "initial-state_part_in_r²SCAN_eV": 1.14, "final-state_part_in_r²SCAN_eV": -1.7}], "in_r²SCAN": {"bader_charge_without_and_with_the_hole_e": [0.03, -1.07], "species'_gain_of_bader_electrons_with_the_hole": 0.28, "correction_for_the_hole's_images_already_included_eV": -0.21}}, {"line": "C 1s", "atom": "C4", "which_is": "C in BuNH2, bonded to 3 H and C", "atoms_like_it_with_itself": 1, "bond_lengths_ang": {"H": [1.09, 1.09, 1.09], "C": [1.52]}, "height_over_the_clean_face's_outermost_heavy_atom_ang": 4.2, "doubt": "With a hole in every cell the work function is under 2 eV, so the species probably draws too many electrons. In one such test, putting the holes twice as far apart cut those by 30%, and the line by 0.11 eV.", "binding_energy_eV": {"r²SCAN": 284.96, "RPBE": 285.12, "PBEsol": 284.99}, "shifts": [{"from": "free BuNH2's C bonded to 3 H and C", "eV": {"r²SCAN": -0.59, "RPBE": -0.55, "PBEsol": -0.57}, "initial-state_part_in_r²SCAN_eV": 0.84, "final-state_part_in_r²SCAN_eV": -1.43}], "in_r²SCAN": {"bader_charge_without_and_with_the_hole_e": [0.01, -1.11], "species'_gain_of_bader_electrons_with_the_hole": 0.24, "correction_for_the_hole's_images_already_included_eV": -0.34}}, {"line": "Ru 3d5/2", "atom": "Ru5", "which_is": "surface Ru bonded to 3 H and 9 Ru, and to N of the species", "atoms_like_it_with_itself": 1, "bond_lengths_ang": {"H": [1.88, 1.94, 1.99], "Ru": "2.70 to 2.73", "species N": [2.41]}, "height_over_the_clean_face's_outermost_heavy_atom_ang": 0.1, "binding_energy_eV": {"r²SCAN": 279.96, "RPBE": 279.96, "PBEsol": 279.96}, "shifts": [{"from": "the substrate's own line", "eV": {"r²SCAN": -0.04, "RPBE": -0.04, "PBEsol": -0.03}, "initial-state_part_in_r²SCAN_eV": 0.05, "final-state_part_in_r²SCAN_eV": -0.09}], "in_r²SCAN": {"bader_charge_without_and_with_the_hole_e": [0.29, -0.02], "correction_for_the_hole's_images_already_included_eV": 0.0}}], "agreement_of_the_functionals": {"shifts_whose_sign_they_agree_on": 4, "shifts_whose_sign_they_disagree_on": 0, "other_shifts_within_0.1_eV_of_zero_in_one_or_more": 1, "their_mean_span": "0.07 eV, or 16% of the shifts' mean size"}, "clean_face's_top_atoms'_binding_energies_in_r²SCAN_eV": ["Ru bonded to 3 H and 9 Ru, 0.0 Å deep: 279.77", "Ru bonded to 12 Ru, 2.1 Å deep: 280.10"], "structure": {"about": "In Å, with z along the outward normal. The atoms with lines are numbered, and the rest of the species and the slab's nearest atoms follow.", "cell_ang": [[10.788, 0.0, 0.0], [-5.394, 9.343, 0.0], [0.0, 0.0, 22.0]], "atoms": ["N1 0.00 0.00 0.00", "C2 -0.08 -1.13 0.95", "C3 1.23 -1.88 1.11", "C4 3.69 -1.84 1.66", "Ru5 0.07 -0.15 -2.41", "C 2.44 -1.00 1.43", "H 3.57 -2.51 2.51", "H 3.91 -2.44 0.78", "H 4.56 -1.21 1.85", "H 2.23 -0.39 2.31", "H 2.63 -0.31 0.60", "H 1.09 -2.62 1.90", "H 1.44 -2.45 0.20", "H -0.86 -1.81 0.58", "H -0.41 -0.75 1.92", "H -0.83 0.58 0.09", "H 0.79 0.59 0.23", "H 1.53 -0.98 -1.56", "H -1.43 -1.03 -1.53", "H 0.08 1.64 -1.55", "H 2.80 -3.28 -1.51", "H 0.05 -3.25 -1.50", "H -2.59 1.39 -1.49", "H 4.13 -0.93 -1.50", "Ru 0.07 -1.70 -4.62", "Ru 1.41 0.63 -4.62", "H 2.74 1.40 -1.49", "Ru -1.27 0.63 -4.63", "Ru -1.28 -2.50 -2.54", "Ru -2.64 -0.15 -2.54", "Ru 1.43 -2.50 -2.55", "Ru -1.29 2.20 -2.54", "Ru 2.79 -0.15 -2.54", "Ru 1.44 2.20 -2.54", "H 5.47 -3.26 -1.50", "H -2.62 -3.27 -1.50", "Ru 4.13 -2.49 -2.54", "H 1.42 -5.60 -1.50", "H -1.29 3.75 -1.51"]}, "run_times": ["the ground state of a slab in VASP, in PBEsol and then RPBE and then r²SCAN (96 atoms): 1,536 s on 16 vCPUs (Intel Xeon).", "a core hole of a slab in VASP, in PBEsol and then RPBE and then r²SCAN, 5 runs (96 atoms): 1,297 to 3,818 s each on 16 vCPUs (AMD EPYC, Intel Xeon)."]}